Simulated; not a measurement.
{"subject": "A step of wet etching: the Ge–Si bond of GeH₂(SiH₃)–SiH₃, attacked in water by HO₂⁻, as an oxidant, with 2 further water molecules", "context": "The cluster is a free molecule that stands for one site of SiGe, with no lattice to hold it. The etchant is met in the SC-1 clean. Clusters and etchants are crossed systematically, so this needn't be a workable etch, and one step's rate isn't a film's etch rate.", "cluster_smiles": "[SiH3][GeH2:1][SiH3:2]", "etchant_smiles": "[O-:3][OH:4]", "numbered_atoms": "1 is the centre, 2 leaves it, and 3 or an atom like it attacks, and parts from 4. Protons on N, O, S and halogens are free to move, so the names are of the starting forms.", "total_charge": -1, "method": {"search": "A learned potential (OrbMol-v2), with a correction for the solvent that we fitted to DFT, searched at random for the complexes, intermediates and saddles, with protons passing directly or by way of the other molecules. It kept only paths on which the named etchant breaks the named bond, though a water may bind the centre too, and which leave the cluster's other bonds whole. So an attack by another of the molecules, on another bond or on a capping group may be faster. Most of that search ran on a quicker network that we taught to copy the potential, which then refined the lowest. All structures are closed shells, so no path by way of radicals, or of the solid's own electrons and holes, was searched.", "structures_and_vibrations": "B3LYP-D4 in PySCF, in a C-PCM continuum of water with SMD's radii (but at least 2 Å for metals), then converged the lowest candidates, followed each saddle downhill to both its ends by relaxations in short steps, and gave the vibrations, by differences of its forces. Its basis is def2-SVP on H to F, and def2-TZVP on heavier atoms without the main groups' f functions, with diffuse functions on N, chalcogens and halogens. Every structure, vibration and energy here is from DFT or beyond. ", "energies": "Final energies are single points by PySCF, in the def2-TZVPD basis with density fitting, in SMD's continuum of water at 25 °C, with SMD18's radii for Br and I and at least 2 Å for each metal. Elements past Kr have def2's scalar-relativistic core potentials, and there is no other relativity, no spin–orbit coupling and no counterpoise correction. The second continuum is C-PCM, with 1.2 times the van der Waals radii (1.32 Å for H, and at least 2.4 Å for metals) and no surface tensions. The values in a vacuum are on the same structures. There most ions with two or more negative charges don't bind their last electrons, which only the basis holds in. CCSD(T) is a composite estimate of its basis limit in a vacuum, with ωB97M-V's solvation energy added: Hartree–Fock in quadruple zeta, MP2's correlation extrapolated from triple and quadruple zeta (both by PySCF), and Psi4's DLPNO-CCSD(T) less its local MP2 in triple zeta, with its normal cut-offs, but for a tight one on pairs and looser ones on triples. The bases are jun-cc-pV(n+d)Z for H, B to F and Al to Cl, cc-pwCVnZ for the d block, and aug-cc-pwCVnZ less its highest diffuse shell for the heavier p block, with core potentials from Cu on. The d block's outer cores and the heavier p block's d shells are correlated, and other cores are frozen. On 14 small reactions of ours, the local approximation was 0.014 eV (0.6% of their mean size) from canonical CCSD(T) on average, and at most 0.04 eV (3%), and bound every complex a little too weakly.", "charges_and_bond_orders": "Charges, Wiberg's bond orders (both in intrinsic atomic orbitals) and frontier levels are ωB97M-V's in SMD. Atoms are numbered by their lines in that point's own structure, and angles are in degrees.", "free_energies": "A free energy adds to each method's energy the zero-point and thermal terms of a rigid rotor and harmonic oscillator, with Grimme's free-rotor entropy for soft modes, at 1 mol/L. Each state is the lowest arrangement that was found for it, with no symmetry number or entropy of conformers, so values are for one bond. Changes of conformer and of hydrogen bonds, the moves of protons away from an intermediate's centre or within the reactants' and products' complexes, and a metal's uptake of water are all taken to be fast.", "barriers_and_rates": "The barrier is the largest rise in free energy along the path, from the separate reactants, their complex, or any intermediate that is reached before that rise's top. B3LYP-D4, with estimated thermal terms, judges which minima off the path are so reached. But where such a minimum seemed deep enough to raise the barrier, and its way in lay within about 30 kJ/mol of that top, ωB97M-V at 25 °C settles it for all methods. Every method's barrier is along the path that is lowest by ωB97M-V, which needn't be its own lowest. Rates are Eyring's, with no tunnelling or recrossing. The continuum is that of pure water at 25 °C at every temperature, which is a rough stand-in for a hot or concentrated bath, and its own entropy is counted in the energy. Bringing molecules together costs a gas's entropy here, so a barrier from the separate reactants probably grows too fast with temperature, by roughly 15 kJ/mol in 100 K, and these rates give no reliable activation energy."}, "known_errors": "These calculations missed their check against measurements, in every method. On 31 measured rates of molecules in water, ωB97M-V's barriers are 13 kJ/mol (17%) off on average, which is over a hundredfold in rate. It orders 49 of 53 clearly different pairs of molecules' rates rightly, but its differences are about as far off as the measured ones are large. Against 19 etch rates of Si, Ge and their compounds, each taken as one site's barrier, it's 27 kJ/mol (30%) off, and orders only 16 of 21 clear pairs rightly, so it doesn't predict selectivities. Its 22 activation energies are 30 kJ/mol (51%) too low on average. No molecule tested an oxidation, fluoride's attack on Si, or any bond of Si or Ge but Si–O, and nothing tested HfO₂, ZrO₂, a low-k film or any III–V compound but AlN. For bonds of Ge, ωB97M-V rightly makes SiGe slower than Si in TMAH, but with a barrier 40 kJ/mol (46%) too high. That of Ge in H₂O₂ is 57 (83%) too high, which wrongly makes it slower than Si there, though it really etches far faster. In our oxidations by peroxides, ωB97M-V is on average 14 kJ/mol (about 12% of the barrier) above CCSD(T) at 100 highest saddles whose O–O is over 1.7 Å, by up to 49, but on average level with it at 292 shorter ones. So a barrier with a long O–O is probably too high, and its choice between two mechanisms with unlike O–O lengths is unreliable. The products' complex is the lowest oxidised form that was found, which may lie further steps beyond the last saddle. In our own tests, three new searches in place of the one, with an earlier and less thorough way of following them up, moved 102 barriers by 4 kJ/mol (6%) on average, 13 of them by over 10, and by at most 26. Converging and vibrating the structures again in a triple-zeta basis on every atom moved 21 smaller cases' barriers by 1.2 kJ/mol (1.4%) on average, and by at most 4. The forces leave out the grid's response. Adding it, on a finer grid, moved 34 structures' free energies by 0.3 kJ/mol on average (0.4% of a typical barrier), and by at most 3.", "separate_reactants": {"about": "The zero of every level is the cluster alone at 1 mol/L, and the etchant together with its waters at 1 mol/L, each in the continuum.", "cluster": {"centre": "Ge2", "centre's_charge": 0.05, "centre's_neighbours": [{"atoms": "Ge2–Si3", "group": "SiH₃, which leaves", "length_ang": 2.391, "bond_order": 1.0, "charge": 0.44}, {"atoms": "Ge2–Si1", "group": "SiH₃", "length_ang": 2.391, "bond_order": 1.0, "charge": 0.44, "angle_from_the_leaving_atom": 111}, {"atoms": "Ge2–H7", "group": "H", "length_ang": 1.545, "bond_order": 0.97, "charge": -0.07, "angle_from_the_leaving_atom": 109}, {"atoms": "Ge2–H8", "group": "H", "length_ang": 1.545, "bond_order": 0.97, "charge": -0.07, "angle_from_the_leaving_atom": 109}], "highest_filled_eV": -9.633, "lowest_empty_eV": 1.108}, "etchant_with_its_waters": {"molecules": "HO₂⁻ + 2 H₂O", "highest_filled_eV": -8.698}}, "mechanism": "oxidation in several steps", "lowest_path_found": [{"point": "the reactants' complex", "molecules": "GeSi₂H₈ + HO₂⁻ + 2 H₂O", "free_energy_at_25_C_kJ_per_mol": {"ωB97M-V": 29.7, "PBE0-D3(BJ)": 30.1, "r²SCAN-D4": 29.6, "LC-ωPBE-D3(BJ)": 30.9, "CCSD(T)": 31.3, "ωB97M-V in C-PCM": 39.6}, "energy_without_thermal_terms_by_ωB97M-V_kJ_per_mol": -23.1, "centre": "Ge2", "centre's_charge": 0.04, "centre's_neighbours": [{"atoms": "Ge2–Si3", "group": "SiH₃, which leaves", "length_ang": 2.391, "bond_order": 1.0, "charge": 0.44}, {"atoms": "Ge2–Si1", "group": "SiH₃", "length_ang": 2.39, "bond_order": 1.0, "charge": 0.44, "angle_from_the_leaving_atom": 114}, {"atoms": "Ge2–H11", "group": "H", "length_ang": 1.546, "bond_order": 0.97, "charge": -0.07, "angle_from_the_leaving_atom": 109}, {"atoms": "Ge2–H12", "group": "H", "length_ang": 1.547, "bond_order": 0.97, "charge": -0.07, "angle_from_the_leaving_atom": 108}]}, {"point": "saddle 1", "what": "Between the two ends of its descents, Si3–O4 forms.", "unstable_mode_per_cm": "29i", "that_mode_mostly_changes": ["Si3–O4"], "free_energy_at_25_C_kJ_per_mol": {"ωB97M-V": 33.0, "PBE0-D3(BJ)": 35.5, "r²SCAN-D4": 32.7, "LC-ωPBE-D3(BJ)": 37.8, "CCSD(T)": 36.6, "ωB97M-V in C-PCM": 30.3}, "energy_without_thermal_terms_by_ωB97M-V_kJ_per_mol": -22.4, "centre": "Ge2", "centre's_charge": 0.05, "centre's_neighbours": [{"atoms": "Ge2–Si3", "group": "SiH₃, which leaves", "length_ang": 2.384, "bond_order": 0.99, "charge": 0.47}, {"atoms": "Ge2–Si1", "group": "SiH₃", "length_ang": 2.39, "bond_order": 1.0, "charge": 0.44, "angle_from_the_leaving_atom": 111}, {"atoms": "Ge2–H11", "group": "H", "length_ang": 1.549, "bond_order": 0.95, "charge": -0.09, "angle_from_the_leaving_atom": 113}, {"atoms": "Ge2–H12", "group": "H", "length_ang": 1.551, "bond_order": 0.95, "charge": -0.09, "angle_from_the_leaving_atom": 111}], "other_changing_bonds": [{"atoms": "Si3–O4", "length_ang": 2.584, "bond_order": 0.1}], "other_imaginary_modes_counted_as_real_per_cm": ["15i"]}, {"point": "intermediate 1", "what": "an intermediate with the bond whole", "molecules": "GeSi₂H₉O₂⁻ + 2 H₂O", "free_energy_at_25_C_kJ_per_mol": {"ωB97M-V": 16.6, "PBE0-D3(BJ)": 18.3, "r²SCAN-D4": 12.6, "LC-ωPBE-D3(BJ)": 31.6, "CCSD(T)": 17.2, "ωB97M-V in C-PCM": 2.8}, "energy_without_thermal_terms_by_ωB97M-V_kJ_per_mol": -46.5, "centre": "Ge2", "centre's_charge": -0.14, "centre's_neighbours": [{"atoms": "Ge2–Si3", "group": "SiH₃(O), which leaves", "length_ang": 2.592, "bond_order": 0.69, "charge": 0.72}, {"atoms": "Ge2–Si1", "group": "SiH₃", "length_ang": 2.41, "bond_order": 1.01, "charge": 0.37, "angle_from_the_leaving_atom": 116}, {"atoms": "Ge2–H11", "group": "H", "length_ang": 1.576, "bond_order": 0.95, "charge": -0.12, "angle_from_the_leaving_atom": 118}, {"atoms": "Ge2–H12", "group": "H", "length_ang": 1.576, "bond_order": 0.95, "charge": -0.12, "angle_from_the_leaving_atom": 118}]}, {"point": "saddle 2", "what": "Between the two ends of its descents, Ge2–O4 forms, Ge2–Si3 breaks and O4–O5 breaks.", "unstable_mode_per_cm": "351i", "that_mode_mostly_changes": ["O4–O5", "Ge2–O4"], "free_energy_at_25_C_kJ_per_mol": {"ωB97M-V": 48.9, "PBE0-D3(BJ)": 42.5, "r²SCAN-D4": 18.4, "LC-ωPBE-D3(BJ)": 74.1, "CCSD(T)": 39.7, "ωB97M-V in C-PCM": 35.5}, "energy_without_thermal_terms_by_ωB97M-V_kJ_per_mol": -9.2, "centre": "Ge2", "centre's_charge": -0.09, "centre's_neighbours": [{"atoms": "Ge2–Si3", "group": "SiH₃(O), which leaves", "length_ang": 2.587, "bond_order": 0.58, "charge": 0.76}, {"atoms": "Ge2–Si1", "group": "SiH₃", "length_ang": 2.397, "bond_order": 1.01, "charge": 0.39, "angle_from_the_leaving_atom": 117}, {"atoms": "Ge2–O4", "group": "O(O)(Si)", "length_ang": 2.68, "bond_order": 0.13, "charge": -0.56, "hydrogen_bonds_accepted": 1, "angle_from_the_leaving_atom": 39}, {"atoms": "Ge2–H11", "group": "H", "length_ang": 1.562, "bond_order": 0.96, "charge": -0.11, "angle_from_the_leaving_atom": 120}, {"atoms": "Ge2–H12", "group": "H", "length_ang": 1.569, "bond_order": 0.94, "charge": -0.12, "angle_from_the_leaving_atom": 104}], "other_changing_bonds": [{"atoms": "O4–O5", "length_ang": 1.584, "bond_order": 0.86}]}, {"point": "the products' complex", "molecules": "GeSiH₆O + SiH₃O⁻ + 2 H₂O", "free_energy_at_25_C_kJ_per_mol": {"ωB97M-V": -411.6, "PBE0-D3(BJ)": -394.5, "r²SCAN-D4": -406.2, "LC-ωPBE-D3(BJ)": -404.6, "CCSD(T)": -416.9, "ωB97M-V in C-PCM": -413.3}, "energy_without_thermal_terms_by_ωB97M-V_kJ_per_mol": -471.7, "centre": "Ge2", "centre's_charge": 0.66, "centre's_neighbours": [{"atoms": "Ge2–Si3", "group": "SiH₃(O), which leaves", "length_ang": 4.554, "bond_order": 0, "charge": 1.0}, {"atoms": "Ge2–Si1", "group": "SiH₃", "length_ang": 2.397, "bond_order": 0.97, "charge": 0.39}, {"atoms": "Ge2–O5", "group": "OH", "length_ang": 1.816, "bond_order": 0.78, "charge": -0.93, "hydrogen_bonds_accepted": 0}, {"atoms": "Ge2–H11", "group": "H", "length_ang": 1.549, "bond_order": 0.92, "charge": -0.12}, {"atoms": "Ge2–H12", "group": "H", "length_ang": 1.542, "bond_order": 0.95, "charge": -0.1}]}], "barrier": {"at_25_C_kJ_per_mol": {"ωB97M-V": 48.9, "PBE0-D3(BJ)": 42.5, "r²SCAN-D4": 32.7, "LC-ωPBE-D3(BJ)": 74.1, "CCSD(T)": 39.7, "ωB97M-V in C-PCM": 39.6}, "range_over_the_methods_kJ_per_mol": 41.4, "that_range_as_percent_of_ωB97M-V's_barrier": 85, "by_ωB97M-V_it_runs": "from the separate reactants to saddle 2", "its_parts_by_ωB97M-V_kJ_per_mol": {"energy_in_a_vacuum": -106.1, "the_continuum": 96.8, "zero_point_energy": 6.7, "thermal_enthalpy": -1.1, "minus_T_times_entropy": 52.5}, "the_same_rise_by_the_structures'_B3LYP-D4_kJ_per_mol": 56.7}, "rates": [{"celsius": 25, "barrier_by_ωB97M-V_kJ_per_mol": 48.9, "log10_of_the_rate_per_second_with_1_mol_per_L_of_etchant": {"ωB97M-V": 4.2, "PBE0-D3(BJ)": 5.3, "r²SCAN-D4": 7.1, "LC-ωPBE-D3(BJ)": -0.2, "CCSD(T)": 5.8, "ωB97M-V in C-PCM": 5.9}, "log10_of_the_dilute_rate_constant_from_the_separate_reactants_by_ωB97M-V_L_per_mol_s": 4.2}, {"celsius": 80, "barrier_by_ωB97M-V_kJ_per_mol": 58.5, "log10_of_the_rate_per_second_with_1_mol_per_L_of_etchant": {"ωB97M-V": 4.2, "PBE0-D3(BJ)": 5.2, "r²SCAN-D4": 6.7, "LC-ωPBE-D3(BJ)": 0.5, "CCSD(T)": 5.6, "ωB97M-V in C-PCM": 5.8}}], "net_reaction": {"about": "That bond's reaction with the neutral reagent, between separate molecules in the continuum with no explicit water, each at 1 mol/L but for water, which is pure. The path's own products may differ from these, as by taking up water. Against eight measured equilibria, ωB97M-V's net reactions are 28 kJ/mol (109%) too favourable for the four in which HF replaces a borate's OH, and 6 (47%) off on average for the rest.", "smiles": "OO + [SiH3][GeH2][SiH3] >> O + [SiH3][O][GeH2][SiH3]", "free_energy_at_25_C_kJ_per_mol": {"ωB97M-V": -418.4, "PBE0-D3(BJ)": -397.1, "r²SCAN-D4": -407.7, "LC-ωPBE-D3(BJ)": -411.7, "CCSD(T)": -424.4, "ωB97M-V in C-PCM": -416.4}, "energy_without_thermal_terms_by_ωB97M-V_kJ_per_mol": -433.1}, "other_saddles_or_held_points": {"about": "These are the structures' own B3LYP-D4 energies, with no thermal terms, above the reactants' complex. None is on the paths above.", "list": [{"between": ["the products' complex", "an intermediate with the bond broken and nothing in its place"], "is_a_saddle": true, "energy_kJ_per_mol": 20.0, "changing_bonds_ang": ["Ge–O 2.74", "O–O 1.64", "O–H 2.07"]}, {"between": ["the reactants' complex", "an intermediate with the bond whole"], "is_a_saddle": true, "energy_kJ_per_mol": 30.5, "changing_bonds_ang": ["Si–O 2.14", "O–H 1.19", "O–H 1.23"]}, {"between": ["an intermediate with the bond whole", "an intermediate with the bond broken and nothing in its place"], "is_a_saddle": true, "energy_kJ_per_mol": 35.7, "changing_bonds_ang": ["Ge–Si 2.50", "Si–O 1.79", "Si–H 1.54"]}]}, "starts_in_the_search": 8731, "doubts": ["Some of these results are doubtful; see the notes after them."], "series": ["Ge–SiH₃, with H or SiH₃ on the centre, in which what changes is the number of SiH₃ groups on the centre", "Ge(SiH₃)–SiH₃, with H or OH on the centre, in which what changes is the number of OH groups on the centre", "Ge(SiH₃)–SiH₃, with H or F on the centre, in which what changes is the number of F groups on the centre", "MH₂ with two M′H₃ groups, one of which leaves, in which what changes is the elements M and M′", "GeH₂(SiH₃)–SiH₃ with each etchant"], "structures_ang": {"the separate cluster": ["Si -1.481 -1.152 -0.720", "Ge -0.502 0.791 0.270", "Si 1.864 0.550 0.514", "H -1.223 -2.344 0.131", "H -2.951 -0.991 -0.875", "H -0.888 -1.396 -2.061", "H -0.806 2.025 -0.609", "H -1.141 1.042 1.655", "H 2.465 1.764 1.126", "H 2.170 -0.618 1.382", "H 2.494 0.328 -0.813"], "the reactants' complex": ["Si 1.688 -0.910 1.532", "Ge 0.161 -2.107 0.134", "Si -0.410 -0.981 -1.897", "O -0.644 2.114 0.445", "O -1.551 2.723 -0.533", "O -2.193 0.547 1.833", "O 1.688 2.247 -0.697", "H 2.067 -1.762 2.691", "H 1.090 0.345 2.046", "H 2.921 -0.583 0.771", "H -1.133 -2.413 0.923", "H 0.802 -3.468 -0.224", "H -1.499 0.004 -1.670", "H -0.877 -1.958 -2.916", "H 0.770 -0.262 -2.445", "H -1.718 1.999 -1.160", "H -1.572 1.132 1.281", "H -2.096 -0.343 1.465", "H 1.733 1.509 -1.321", "H 0.774 2.167 -0.257"], "saddle 1": ["Si 2.588 -1.252 0.588", "Ge 0.504 -1.935 -0.363", "Si -1.331 -1.153 0.942", "O -0.834 0.932 -0.502", "O -1.283 0.801 -1.887", "O -2.735 2.395 0.541", "O 1.182 2.580 -0.669", "H 2.694 -1.745 1.988", "H 2.697 0.230 0.615", "H 3.745 -1.787 -0.178", "H 0.448 -1.439 -1.829", "H 0.513 -3.484 -0.447", "H -2.599 -0.954 0.201", "H -0.985 -0.049 1.867", "H -1.632 -2.304 1.866", "H -0.807 0.007 -2.189", "H -2.543 3.303 0.268", "H -1.993 1.839 0.132", "H 1.956 2.094 -0.349", "H 0.416 1.920 -0.595"], "intermediate 1": ["Si -3.476 -1.735 0.810", "Ge -2.586 0.015 -0.587", "Si -0.023 -0.039 -0.962", "O 1.786 0.066 -1.316", "O 2.514 -1.014 -0.660", "O 3.281 0.371 1.614", "O 2.975 2.294 -0.334", "H -3.178 -3.087 0.248", "H -2.853 -1.717 2.168", "H -4.953 -1.713 1.045", "H -3.522 -0.097 -1.851", "H -3.202 1.294 0.100", "H -0.116 1.188 -1.810", "H 0.171 0.045 0.513", "H -0.152 -1.401 -1.547", "H 2.779 -0.604 0.203", "H 3.191 1.204 1.092", "H 2.561 0.405 2.263", "H 2.301 2.978 -0.204", "H 2.501 1.546 -0.785"], "saddle 2": ["Si 0.726 3.111 -0.904", "Ge 1.811 1.060 -0.303", "Si 0.862 -0.246 1.718", "O -0.420 -0.171 0.529", "O -1.805 -0.804 0.963", "O -0.249 -1.712 -1.892", "O -2.444 -2.981 -0.606", "H 0.417 3.919 0.312", "H 1.499 4.003 -1.818", "H -0.577 2.837 -1.576", "H 2.071 0.332 -1.661", "H 3.254 1.483 0.147", "H 1.250 0.893 2.615", "H 1.999 -1.224 1.687", "H -0.050 -0.996 2.698", "H -1.571 -1.103 1.868", "H -0.183 -1.112 -1.121", "H -1.012 -2.277 -1.654", "H -3.313 -2.797 -0.993", "H -2.265 -2.215 -0.009"], "the products' complex": ["Si 0.527 2.500 1.077", "Ge -0.365 2.144 -1.120", "Si -0.518 -1.439 1.687", "O -0.357 -1.283 0.091", "O -1.523 0.745 -1.115", "O -0.913 -3.264 -1.569", "O 2.024 -0.837 -0.990", "H -0.575 2.722 2.048", "H 1.402 3.703 1.062", "H 1.331 1.332 1.517", "H 0.750 1.848 -2.153", "H -1.216 3.330 -1.616", "H -1.207 -0.267 2.311", "H 0.795 -1.571 2.394", "H -1.317 -2.645 2.071", "H -1.105 -0.046 -0.656", "H -0.083 -3.441 -2.033", "H -0.692 -2.522 -0.929", "H 1.919 -0.024 -1.506", "H 1.126 -0.986 -0.570"]}, "notes_on_the_results": {"doubts": ["For saddle 1: the surface is so flat that the vibrations don't confirm it as a saddle."]}, "run_times": ["search by a learned potential (OrbMol-v2) plus a model of solvation, 4 runs (9 to 20 atoms): 19 to 1,334 s each on 16 vCPUs (AMD EPYC).", "convergence of saddles, with the descents to their ends, by B3LYP-D4 in C-PCM water, in PySCF, 5 runs (20 atoms): 445 to 597 s each on 8 vCPUs (AMD EPYC).", "relaxation of the lowest candidates by B3LYP-D4 in C-PCM water, in PySCF, 3 runs (20 atoms): 268 to 289 s each on 8 vCPUs (AMD EPYC).", "vibrations by B3LYP-D4 in C-PCM water, in PySCF, 5 runs (20 atoms): 277 to 392 s each on 16 vCPUs (AMD EPYC, Intel Xeon).", "def2-TZVPD single points in PySCF, in four functionals in SMD water, and in ωB97M-V also in C-PCM and a vacuum, 13 runs (3 to 20 atoms): 18 to 496 s each on 4 vCPUs (AMD EPYC, Intel Xeon).", "relaxation of the lowest candidates by B3LYP-D4 in C-PCM water, in PySCF, 5 runs (3 to 12 atoms): 17 to 159 s each on 4 vCPUs (AMD EPYC).", "vibrations by B3LYP-D4 in C-PCM water, in PySCF, 5 runs (3 to 12 atoms): 7 to 196 s each on 4 vCPUs (AMD EPYC).", "search by a learned potential (OrbMol-v2) plus a model of solvation, 2 runs (3 to 4 atoms): 10 to 60 s each on 4 vCPUs (AMD EPYC)."]}